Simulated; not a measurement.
{"film": "amorphous In–Ga oxide (In:Ga = 1:1)", "defect": "one added H", "series": "Added H atoms in amorphous In–Ga oxide (In:Ga = 1:1), from site to site", "method": "Plane-wave PAW DFT in our DFT code, at the one k-point (¼, ¼, ¼) and at the film's own fixed lattice. r²SCAN found the structures, with the middle of a smooth cutoff at 330 eV in the searches and then at 540 eV. HSE06, DD-PBE0 and HISS are single points at those structures, at 510 eV. DD-PBE0 has 1/ε∞ = 0.275 of exact exchange, by the film's calculated ε∞, and HISS is a double range-separated hybrid. An even number of electrons was relaxed without spin, and then tested for a lower magnetic state in r²SCAN, but in the hybrids only at saddles with a narrow gap. \"HSE06, relaxed\" is no single point, but has each structure converged again in HSE06. At each charge DFT relaxed starting structures about the site, and for a full shell that stayed there a learned potential proposed more. The lowest form at the site was taken, which needn't be the lowest in the cell. Where hops were searched, it then settled, step by step, into any lower minimum that it reaches with its electrons kept, either over less than 0.2 eV or, if that minimum is no hop away, by a way no higher than its lowest hop. Values are for the settled form unless they say otherwise. H was searched throughout one sphere, of radius 3.5 Å about an O, so its forms lie at different places. At +1 it's a hydroxyl. At −1 it was searched as H⁻ on metal, and separately as a hydroxyl beside two electrons that metals trap within 4.2 Å of the H, and a level takes the lower of those in each method unless it says otherwise. That second search mostly began by drawing two metals together as the O between them made way. It had no learned potential, hops or settling, so how fast its form arises is unknown, and charge 0 wasn't started from it. A formation energy has the Fermi level at the conduction edge, counts O from ½O₂ and H from ½H₂ at rest, and has Kumagai and Oba's correction for a charge's images. A level (q/q′) is the Fermi level at which those charges tie. Levels are counted from the same method's conduction edge in the perfect cell, with its atoms at rest, so a negative one is in the gap and a positive one in the band. That edge is at Γ, from a 2×2×2 mesh. Electrons that spread over more than a quarter of the atoms are the band's, and give no value. Atoms' shares and charges, lengths and harmonic wavenumbers are r²SCAN's. A free energy adds the ideal gas and three modes for each atom that comes or goes, and no other change in the film's vibrations or edges. To see whether the glass itself had relaxed, each full shell's form was undone, with any missing O put back in the best of up to 25 holes. A form one hop away wasn't, and may include such a gain. It's the end of one of the lowest few hops, and others may end lower. In, Ga and Zn count as bonded to O within 2.65, 2.35 and 2.5 Å, and to H within 2.45, 2.2 and 2.25. A bond to O is broken or made if it passes that by 0.15 Å on both sides. Coordinates are in Å from the O, the vacant site, the H or the middle of two H.", "film's_making": "The film is modelled by 8 cubic, periodic and stoichiometric cells of 180 atoms, with no surface and no hydrogen of their own. A learned potential cooled each from a melt, at 10 K/ps from 1,900 to 700 K, at no pressure. r²SCAN relaxed the cells to zero pressure, though a cube keeps a shear stress of about 1 GPa, and aged them: it put a vacancy (neutral, and +2) or a proton at each O, or a hydride beside each metal atom, relaxed, undid that and relaxed again, and kept any form that was over 0.04 eV lower with no O–O or metal–metal bond. A wider search can still find lower ones. A sputtered or ALD film isn't made so, and its structure may differ.", "known_errors": "At 34 sites r²SCAN's search was repeated with twice the effort and another seed. Of their 60 forms, 49 kept their energy within 0.05 eV. Seven came out lower, by up to 0.4 eV (about 30% of r²SCAN's gap), and four higher, by up to 0.75. Forms in five compositions were relaxed again in cells eight times as large, in r²SCAN at the lower cutoff and with no new search. Some bare vacancies then gave their electrons to the band, and fell by 0.4 to 1.5 eV (30% of r²SCAN's gap or more), so the small cell can hold forms that a film wouldn't. They were all three neutral ones whose filled level lay within 0.3 eV of the conduction edge, three of 13 from there to 0.7, and seven of nine at +1 within 0.6, but none of 13 deeper forms. With electrons kept at the defect, 39 levels moved by 0.05 eV (root mean square; 4% of that gap), and 81 formation energies by 0.06, but 20 others, in which more than five atoms move over 0.5 Å, by 0.18 (15%). At the same structures, 16 r²SCAN levels differed in VASP by 0.04 eV, and 40 formation energies by 0.07 (root mean squares; 3 and 5% of the gap). From each method's conduction edge, 29 levels lay on average 0.57 eV higher in r²SCAN than in the RPA with G₀W₀'s edge, and 0.40 higher in HSE06 (19 and 14% of G₀W₀'s gap). DD-PBE0's and HISS's differed from the RPA's by 2 and 5% of it (root mean squares), though their gaps are 17% wider. Those tests were made before the hydroxyl was searched at −1. With about twice the starts its energy stayed within 0.05 eV at 17 of 24 sites, fell at six, by up to 0.3 eV (about 25% of r²SCAN's gap), and rose at one, by 0.4. A site then also starts from the whole cell's other minima, which lowered about one in eight, by a median of 0.3 eV and up to 1.2. Others may be missed by as much. In cells eight times as large, 20 forms with two electrons trapped beside one H were relaxed again too. Five of the nine whose filled level lay over r²SCAN's conduction edge or within 0.3 eV of it gave them to the band, but none of 11 deeper ones. With their electrons kept, their levels moved by 0.05 eV (root mean square; 3% of r²SCAN's gap). With the hydroxyl, 13 r²SCAN levels differed in VASP by 0.02 eV (2% of the gap), and 11 lay on average 0.57 eV over the RPA's, HSE06's 0.36 over, DD-PBE0's 0.04 under and HISS's 0.06 over (19, 12, 1 and 2% of G₀W₀'s gap). The correction for images puts its whole charge at the H, which by a model of two point charges lowers its level by about 0.02 eV.", "lab_check": "We found no measured thermodynamic level or formation energy of this defect in an amorphous film, so those and their trends with composition are unchecked. r²SCAN and HSE06 make H a shallow donor in crystalline ZnO, In₂O₃ and β-Ga₂O₃, as H or muonium is observed to be, while DD-PBE0 and HISS put its (+1/−1) level 0.3 eV under β-Ga₂O₃'s conduction edge. In dense amorphous InGaZnO₄ each method makes the lowest H⁺ stabler than the lowest H⁻ up to the conduction edge, in all eight cells, and in HSE06 no neutral atom was stable at any of 58 sites, as measured carriers and muons imply. A hydroxyl beside two trapped electrons, which was searched after that check, is stabler than the cell's lowest H⁺ at the edge in one of them in DD-PBE0 and HISS, and in none in r²SCAN or HSE06. With no bar set, H⁻'s filled level there (at the 50 or so sites where it stood out from the valence band) was on average 27% shallower in HSE06 than a measured state that grows with H but may be OH's, and 3 to 6% deeper in HISS and DD-PBE0. Five of hydrogen's harmonic wavenumbers in crystalline ZnO and In₂O₃ were 5.3% from measured ones in r²SCAN (root mean square, with the stretches' anharmonicity taken out), which just misses our bar of 5%. HSE06's gap of amorphous InGaZnO₄ is 21% under measured ones, and DD-PBE0's and HISS's are 8 to 9% over.", "cell": {"atoms": "In36 Ga36 O108", "side_Å": 13.14, "film's_density_g/cm³": 6.02}, "site": "cell 1, site 78, an O that was chosen at random, apart from its cell's others", "cell's_gap_eV": {"r²SCAN": 1.6, "HSE06": 2.63, "DD-PBE0": 3.58, "HISS": 3.61, "HSE06, relaxed": 2.66}, "calculated_static_permittivity_in_the_correction": 12.9, "charges": [{"charge": "+1", "starting_structures": "56, of which 13 went to another place or bonding", "hydrogen_is": "a hydroxyl", "hydrogen": [{"nearest_O_Å": 0.995, "next_O_Å": 1.77, "between_those_O_Å": 2.69, "nearest_O's_metals": "Ga at 1.91 Å (5 O), In at 2.12 Å (5 O)", "Bader_charge_e": 0.62}], "from_the_chosen_site_Å": 3.48, "film's_change": {"furthest_move": "O by 0.94 Å", "move_over_0.5_Å": "2 O", "bonds_broken": "3 In–O", "bonds_made": "1 Ga–O"}, "atoms_within_3.5_Å_xyz": "H 0.00 0.00 0.00; O -0.79 0.60 0.05; O 0.79 -1.52 -0.47; Ga -1.70 0.38 -1.62; In -1.42 0.45 2.06; O -0.40 -1.40 2.15; In -0.93 -2.45 0.38; O 2.34 0.02 1.46; In 1.56 -0.82 -2.25; O -0.32 0.12 -2.84; O -2.07 -1.64 -1.35; O 0.12 1.72 2.66; In 2.44 -1.96 0.71; O 2.09 1.29 -2.46", "H's_wavenumbers_cm⁻¹": [3163, 1215, 854], "formation_energy_eV": {"r²SCAN": -0.98, "HSE06": -0.85, "DD-PBE0": -0.46, "HISS": -0.48, "HSE06, relaxed": -0.82}, "of_which_the_images'_correction_in_r²SCAN_eV": 0.1, "to_add_for_a_free_energy_eV": {"for its H, against 0.05 bar of H₂": {"100 °C": 0.44}}}, {"charge": "0", "searched_without": "any start from the hydroxyl beside trapped electrons, which with one electron may be a form too, and the lowest", "starting_structures": "2, of which 1 trapped their charge elsewhere in the film and 1 gave electrons to the conduction band", "no_form": "r²SCAN found none here, and the hybrids weren't tried."}, {"charge": "−1", "searched_as": "H⁻ on metal", "starting_structures": "45, of which 4 went to another place or bonding and 7 gave electrons to the conduction band", "hydrogen_is": "H on metal", "hydrogen": [{"nearest_O_Å": 2.478, "its_metals": "Ga at 1.69 Å (4 O), In at 2.03 Å (5 O)", "Bader_charge_e": -0.49}], "from_the_chosen_site_Å": 2.26, "film's_change": {"furthest_move": "O by 0.82 Å", "move_over_0.5_Å": "3 O, 2 In and 1 Ga", "bonds_broken": "5 In–O and 3 Ga–O", "bonds_made": "2 In–O"}, "atoms_within_3.5_Å_xyz": "H 0.00 0.00 0.00; Ga -0.69 -0.69 -1.38; In 1.36 0.35 1.47; O 2.18 1.14 -0.29; O -2.42 -0.21 -0.52; O 1.03 -1.14 -2.05; O -0.41 -0.01 2.59; In -2.12 0.63 1.47; O -1.18 -2.46 -1.03; Ga 2.50 -0.10 -1.63; O -1.80 2.36 0.38; O 0.60 -2.73 1.25; O -1.00 0.43 -2.92; O 0.70 2.60 2.05", "H's_wavenumbers_cm⁻¹": [1571, 921, 598], "highest_filled_Kohn–Sham_level_with_over_8%_on_H,_where_near_or_over_the_valence_edge_eV": {"r²SCAN": -1.4, "HSE06": -2.24, "DD-PBE0": -3.15, "HISS": -3.1, "HSE06, relaxed": -2.3}, "formation_energy_eV": {"r²SCAN": 1.45, "HSE06": 1.21, "DD-PBE0": 0.77, "HISS": 0.6, "HSE06, relaxed": 1.16}, "of_which_the_images'_correction_in_r²SCAN_eV": 0.1}, {"charge": "−1", "searched_as": "a hydroxyl beside two trapped electrons", "starting_structures": "100, of which 34 gave electrons to the conduction band, 3 went to another place or bonding and 6 trapped their charge elsewhere in the film, but the structure given came from the searches for H⁻ and its hops", "hydrogen_is": "a hydroxyl", "hydrogen": [{"nearest_O_Å": 0.98, "next_O_Å": 1.88, "between_those_O_Å": 2.78, "nearest_O's_metals": "Ga at 2.06 Å (5 O), In at 2.25 Å (5 O)", "Bader_charge_e": 0.59}], "trapped_electrons": {"of_the_highest_filled_level": "In with 5 O has 22% (and gains 0.62 e), In with 4 O has 18% (and gains 0.50 e)", "closest_of_those_metals": "In–In at 2.93 Å, against 3.63 in the perfect film"}, "from_the_chosen_site_Å": 2.64, "film's_change": {"furthest_move": "O by 1.79 Å", "move_over_0.5_Å": "1 O", "bonds_broken": "2 In–O", "bonds_made": "1 Ga–O"}, "atoms_within_3.5_Å_xyz": "H 0.00 0.00 0.00; O 0.76 0.16 -0.60; O -1.75 -0.59 0.35; Ga 2.49 0.06 0.53; In 0.57 -1.74 -1.80; O 1.56 -0.77 1.91; Ga -2.41 -0.26 -1.38; O 0.26 -2.88 -0.13; O -1.04 -0.63 -2.68; O 1.27 2.44 1.45; O -0.67 1.05 2.90; In -2.14 -0.29 2.32; In -0.02 1.27 -3.07; O 2.94 -1.52 -0.41; Ga -0.42 2.70 1.95; O -2.18 1.59 -2.04; In -1.71 -2.90 0.58; O 3.10 1.53 -0.43; In 1.95 -2.70 1.08", "H's_wavenumbers_cm⁻¹": [3454, 1004, 837], "trapped_electrons'_Kohn–Sham_level_eV": {"r²SCAN": -0.64, "HSE06": -1.25, "DD-PBE0": -2.1, "HISS": -1.82, "HSE06, relaxed": -1.4}, "formation_energy_eV": {"r²SCAN": 0.85, "HSE06": 0.76, "DD-PBE0": 0.41, "HISS": 0.72, "HSE06, relaxed": 0.71}, "of_which_the_images'_correction_in_r²SCAN_eV": 0.08, "to_add_for_a_free_energy_eV": {"for its H, against 0.05 bar of H₂": {"100 °C": 0.45}}, "relaxed_at_+1,_in_r²SCAN_at_the_lower_cutoff": {"over_the_form_given_at_+1_eV": 0.83, "film's_furthest_atom_from_its_first_place_Å": 0.41}}], "level_(+1/−1)_from_the_conduction_edge_eV": {"r²SCAN": 0.91, "HSE06": 0.81, "DD-PBE0": 0.44, "HISS": 0.54, "HSE06, relaxed": 0.76}, "that_level_with_each_form_at_−1_eV": {"searched as H⁻ on metal": {"r²SCAN": 1.21, "HSE06": 1.03, "DD-PBE0": 0.61, "HISS": 0.54, "HSE06, relaxed": 0.99}, "searched as a hydroxyl beside two trapped electrons": {"r²SCAN": 0.91, "HSE06": 0.81, "DD-PBE0": 0.44, "HISS": 0.6, "HSE06, relaxed": 0.76}}, "stable_charge_at_the_conduction_edge,_before_any_hop": {"r²SCAN": "+1", "HSE06": "+1", "DD-PBE0": "+1", "HISS": "+1", "HSE06, relaxed": "+1"}, "those_methods_agree_on_it": true, "note_on_the_runs": "A run of rough relaxations has up to four, with the time of all and the steps of the longest.", "run_times": ["rough r²SCAN relaxations of a search, in our DFT code, 31 runs (180 to 181 atoms): 77 to 664 s each on 8 vCPUs (AMD EPYC).", "relaxations with a learned potential, and not DFT, 2 runs (181 atoms): 7 to 9 s each on one shared H100.", "rough r²SCAN relaxations of a search, in our DFT code, 30 runs (180 to 181 atoms): 112 to 1,692 s each on 4 vCPUs (AMD EPYC, Intel Xeon).", "r²SCAN relaxation and single point, in our DFT code, 4 runs (180 to 181 atoms): 165 to 313 s each on 8 vCPUs (AMD EPYC).", "single points in HSE06, DD-PBE0, HISS, with the search for lower states, in our DFT code, 2 runs (181 atoms): 42 to 43 s each on one H100.", "HSE06 relaxation and single point, in our DFT code, 2 runs (181 atoms): 27 to 30 s each on one H100.", "r²SCAN force constants by finite differences, in our DFT code, 3 runs (181 atoms): 293 to 1,460 s each on 8 vCPUs (AMD EPYC, Intel Xeon).", "single points in HSE06, DD-PBE0, HISS, with the search for lower states, in our DFT code, 2 runs (180 to 181 atoms): 38 to 48 s each on one H200.", "HSE06 relaxation and single point, in our DFT code, 2 runs (180 to 181 atoms): 20 to 23 s each on one H200.", "the molecule H₂ in each method, in our DFT code (2 atoms): 149 s on 8 vCPUs (AMD EPYC).", "rough r²SCAN relaxations of a search, in our DFT code (180 atoms): 9 s on one H200.", "r²SCAN relaxation and single point, in our DFT code (180 atoms): 14 s on one H200.", "single points in r²SCAN, HSE06, DD-PBE0, HISS, with the search for lower states, in our DFT code (180 atoms): 132 s on one H200.", "single points in HSE06, with the search for lower states, in our DFT code (180 atoms): 41 s on one H200."]}